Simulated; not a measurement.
{"formula": "TlBrCl4", "space_group": "C2/c", "property": "refractive index and optical absorption", "method": {"name": "r²SCAN+rVV10 by independent particles, moved to HSE06's gap, without excitons, local fields, phonons or spin–orbit coupling", "program": "dft", "known_error": "In our tests on 54 crystals with direct gaps over 1.2 eV, it missed the refractive index measured below the gap by 3% on average, while Abbe numbers were about a quarter too high, and absorption near the edge was often only half the measured."}, "notes": ["Local fields would lower the index and the absorption most for light polarised perpendicular to its layers. In our tests on four layered semiconductors, that index less the one within the layers was 0.2 to 0.6 too high, so a large birefringence may be half the real one, and a small one many times too small or of the wrong sign. If p, d or f levels of Tl form a band edge, spin–orbit coupling mixes them, which can brighten a weak or forbidden transition, though not one that parity forbids, and can shrink the spread between polarisations.", "The onsets share the error of HSE06's gap. In our tests on 150 semiconductors to which it gave 1 to 4 eV, HSE06 missed the measured gap by 0.3 eV on average, and was up to about 1 eV too narrow in ionic ones.", "The remaining notes are on the crystal's structure and ground state.", "The gap of a halide in r²SCAN+rVV10 is typically 25 to 35% too narrow, by our tests."], "structure": {"cell": {"a": 6.847, "b": 17.719, "c": 6.489, "beta": 95.64}, "sites": [["Tl", "4e", 0, 0.0542, 0.25], ["Br", "4e", 0, 0.6614, 0.25], ["Cl", "8f", 0.1797, 0.1621, 0.0664], ["Cl", "8f", 0.2297, 0.0451, 0.5916]], "relaxed_in": "r²SCAN+rVV10", "starting_structure": "a calculated one from the Alexandria database"}, "values": {"refractive_index_at_long_wavelengths": 1.98, "electronic_permittivity": 3.92, "refractive_index_at_589_nm": 2.09, "refractive_index_at_589_nm_by_polarisation": {"along b": 1.89, "at 20° from c": 1.91, "at 25° from a": 2.44}, "birefringence_at_long_wavelengths": 0.468, "birefringence_at_589_nm": 0.547, "abbe_number": null, "onset_of_direct_absorption_at_1_per_μm_eV": 2.98, "onset_above_band_gap_eV": 0.29, "onset_of_direct_absorption_at_10_per_μm_eV": 3.2, "direct_absorption_at_589_nm_per_μm": 0, "efficiency_of_an_ideal_solar_cell_0.5_μm_thick_by_direct_absorption_percent": 4.8}, "ground_state": {"method": "r²SCAN+rVV10", "program": "dft", "energy_above_hull_meV_per_atom": 43, "magnetic_order": "none"}, "notes_on_the_results": {"notes": ["Every transition is moved up by 0.79 eV, which makes the least direct gap 2.69 eV, as in HSE06. That is also its band gap, to within 0.02 eV.", "The transition across r²SCAN+rVV10's least direct gap, at Γ, is forbidden or nearly so: its Kane energy 2|p|²/m is under 0.01 eV. The first transition at that point whose mean Kane energy is 1 eV or more lies 1.79 eV higher.", "Some polarisation reaches 1 per μm at 2.93 eV, and at 3.01 eV all of them do, a spread of 0.08 eV. The first polarisation lies at 19° from a and the last along b, 90° apart.", "Up to 10 eV, the mean ε₂, smoothed by 0.1 eV, has peaks of 2.6 at 3.3 eV, 9.2 at 5.1 eV and 3.3 at 9.4 eV.", "The mean index rises by 0.1152 from 656 to 486 nm, for an Abbe number of 9.5, which doesn't count, since the crystal absorbs at or near those wavelengths.", "Sunlight (AM1.5G) offers 4.1 mA/cm² above the band gap of 2.68 eV, of which a film 500 nm thick on a mirror, with no reflection at its front, absorbs 2.2. With only the radiative loss of a perfect absorber with that gap, a film's efficiency would be 4.8%."]}, "run_times": {"this_property": ["HSE06 single point with band energies (12 atoms, 32 k-points, bands at 6 k-points): 23 s on 16 vCPUs (Intel Xeon).", "r²SCAN+rVV10 single point with independent-particle optics (12 atoms, 48 k-points, 24-point k-mesh for the optics, 116 bands, k·p interpolation between the k-points): 61 s on 4 vCPUs (Intel Xeon).", "r²SCAN+rVV10 single point with independent-particle optics (12 atoms, 48 k-points, 1 k-point for the optics, 24 empty bands): 53 s on 4 vCPUs (Intel Xeon).", "Together these used 14 vCPU-minutes."]}}